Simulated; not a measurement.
{"material": "amorphous B₅₇Si₄₃ at 2.421 g/cm³", "nominal_atomic_percent": {"B": 57.0, "Si": 43.0}, "how_its_cells_were_made": "Learned potentials (NEPs) cooled 6 melts of about 100 atoms (starting temperature 2300 to 2600 K) at 5.1 to 5.8 K/ps, at the stated density. Of several coolings of each, the amorphous one of lowest energy was annealed by the learned potential PET-MAD. The amorphous ones were 6 from NEP89. VASP, in r²SCAN+rVV10 without spin, then relaxed each glass's atoms at 0 K. Springs hindered gas molecules from forming while it was hot. The density is an input. So fast a quench leaves far more dangling bonds than a real film has, and the composition may really crystallise or unmix.", "cell": "Number 2 of 6. One cell's values scatter about the glass's.", "atoms_in_the_cell": {"B": 58, "Si": 44}, "structure": {"method": "A learned potential's quench, last relaxed in r²SCAN+rVV10 by our DFT code.", "cubic_cell_side_angstrom": 10.851, "positions_angstrom": {"B": [[2.87, 0.49, 7.9], [9.21, 5.71, 1.76], [6.1, 10.71, 7.51], [6.93, 10.43, 5.83], [5.71, 6.81, 7.06], [8.39, 6.08, 0.25], [3.86, 5.38, 8.76], [6.22, 5.65, 2.21], [8.48, 2.06, 6.03], [1.79, 9.95, 2.7], [7.73, 9.83, 7.17], [6.74, 2.38, 6.01], [9.55, 7.21, 8.17], [6.98, 4.22, 3.2], [7.52, 2.42, 7.73], [4.16, 0.23, 0.83], [5.82, 0.93, 5.8], [5.64, 3.75, 2.13], [9.07, 9.23, 0.41], [6.73, 6.95, 5.69], [9.93, 5.21, 5.62], [6.57, 1.15, 8.75], [7.1, 2.77, 2.13], [7.98, 5.56, 3.02], [5.75, 10.64, 0.59], [7.35, 1.07, 5.04], [6.63, 6.09, 0.48], [8.74, 3.95, 2.23], [5.45, 5.63, 5.83], [7.72, 6.68, 1.72], [4.06, 6.37, 4.8], [5.41, 5.21, 7.72], [5.65, 8.92, 2.91], [9.77, 10.4, 4.74], [3.1, 7.27, 6.02], [1.34, 0.75, 8.61], [5.85, 1.7, 7.35], [0.26, 4.17, 8.45], [9.05, 4.48, 0.45], [2.54, 5.65, 5.38], [5.59, 4.75, 0.67], [8.07, 3.1, 0.71], [9.85, 10.72, 0.86], [4.27, 7.98, 7.27], [4.92, 6.78, 8.53], [4.02, 4.68, 5.0], [6.27, 3.1, 0.63], [10.76, 9.41, 10.84], [9.19, 1.52, 7.46], [8.32, 1.16, 8.93], [3.89, 4.01, 7.66], [9.04, 10.7, 8.02], [7.47, 10.51, 8.74], [6.72, 10.12, 2.02], [7.32, 4.5, 10.52], [2.85, 4.1, 6.16], [5.13, 10.44, 2.22], [8.76, 0.19, 6.04]], "Si": [[5.37, 1.65, 10.43], [4.79, 7.06, 2.75], [8.53, 6.39, 4.85], [0.66, 6.02, 4.61], [4.35, 8.47, 5.11], [9.56, 5.24, 7.67], [9.91, 3.29, 5.28], [6.26, 4.01, 5.04], [1.19, 8.47, 1.38], [9.04, 8.65, 4.18], [4.11, 3.23, 3.43], [10.32, 2.75, 3.04], [1.38, 2.76, 5.73], [6.63, 8.81, 4.7], [0.32, 6.3, 2.2], [7.22, 9.45, 10.36], [2.32, 0.68, 5.9], [4.29, 9.89, 8.06], [9.09, 7.62, 10.05], [10.76, 3.83, 10.39], [2.65, 7.14, 8.06], [9.72, 0.48, 2.83], [10.82, 10.0, 8.82], [4.1, 2.11, 8.31], [3.61, 9.99, 3.47], [1.3, 8.1, 5.51], [7.95, 7.82, 7.15], [4.26, 1.13, 4.58], [9.13, 1.58, 10.7], [2.29, 0.7, 1.5], [2.01, 4.86, 7.78], [1.63, 4.61, 0.96], [3.34, 7.49, 0.83], [7.31, 4.35, 8.43], [0.64, 0.71, 10.62], [8.1, 8.61, 2.05], [1.89, 2.87, 2.47], [0.44, 8.08, 7.66], [0.19, 2.25, 7.85], [3.7, 5.31, 10.8], [7.41, 1.0, 3.02], [4.28, 9.4, 10.41], [5.9, 7.52, 10.12], [0.91, 10.19, 4.54]]}}, "density": {"method": "It's an input.", "g_per_cm3": 2.42}, "pressure": {"method": "The static pressure at that density, in r²SCAN+rVV10 by our DFT code.", "known_error": "It was within 1.5 GPa of VASP's in 19 films. It depends on the quench, and isn't a prediction of a deposited film's stress.", "gpa": -2.7}, "thermal_conductivity": {"method": "Calculated by the harmonic theory of Allen and Feldman, in r²SCAN+rVV10 without spin, by our plane-wave PAW DFT code. That relaxed the cell's atoms again at its volume, to 0.003 eV/Å, and found its force constants by perturbation theory, at 500 eV and the k-point (¼, ¼, ¼). They were interpolated to 4×4×4 wavevectors. The long-ranged forces of the Born charges are left out in this cell, where the filled and empty levels at that k-point, which may be a defect's, lie within 0.5 eV, and the levels there are smeared by 0.05 eV. A mode's diffusivity sums its couplings to the others by the heat flux, and we gave that sum's delta function a Gaussian's standard deviation of 1.4 meV, which is four spacings of the lower half of the modes. The modes have Bose–Einstein statistics, and the structure is frozen at every temperature. Anharmonicity, the long free paths of sound waves, any electrons' heat and a film's interfaces are left out.", "known_error": "It failed its check, and can read far too low. For 17 films of silicon nitride, silicon and carbon at room temperature, it gave a median 0.7 of the measured value, and 0.4 to 1.0 for eight in ten. It told them apart no better than one constant does. Hydrogenated silicon came out at a third of the measured value, and a bulk diamond-like carbon at under a tenth. Three carbon films read 0.8 to 1.5 at room temperature, and 0.4 to 0.9 at 100 K.", "cautions": ["Some of these results are doubtful; see the notes after them."], "at_300_k_w_per_m_k": 0.837, "along_x_y_and_z_at_300_k_w_per_m_k": [0.803, 0.858, 0.852], "by_temperature_w_per_m_k": {"100 K": 0.419, "150 K": 0.603, "200 K": 0.718, "250 K": 0.79, "300 K": 0.837, "400 K": 0.892, "500 K": 0.92, "600 K": 0.937}, "notes_on_the_results": {"cautions": ["In this cell, halving or doubling the Gaussian changes the value at 100 K by 12%."]}}, "run_times": ["r²SCAN+rVV10 relaxation, perturbation theory and Allen–Feldman sums in our DFT code (102 atoms): 448 s on 16 vCPUs (AMD EPYC)."]}